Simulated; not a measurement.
{"series": "on several surfaces: first SiH₄ dissociates at its bond to H; then the fragment gives H to the face; and in this step the fragment gives H to the face", "what_changes": "the surface", "about": "These values are gathered from the members' own records, and the series may have further members that aren't given here. A pair of members is compared in the methods that have both. The methods disagree on it if two put it in opposite orders, each by more than any stated margin, and it's otherwise too close to tell if one is within that margin. Signs are counted likewise. A percentage is null where the mean size is within the margin. Agreement between methods doesn't show that they're right.", "quantities": [{"quantity": "the barrier from the lowest earlier minimum on the surface to the saddle, in eV", "methods_and_checks": [{"for": ["bare Co(0001)"], "about": "Plane-wave PAW DFT on slabs in the DFT code, with no zero-point terms. A learned potential proposed the structures, r²SCAN+rVV10 converged them, and any other method is a single point on those. This sort of step hasn't been checked against measurements. Where 17 of our saddles' energies from the gas were set against experiments, mostly for small molecules on silicon and metals, r²SCAN+rVV10 was off by 0.38 eV on average (70% of their mean size), and too low in 16. On the same structures the error was 0.30 eV (55%) in rev-vdW-DF2, 0.28 eV (51%) in RPBE. The methods' agreement is therefore also counted without them."}, {"for": ["bare Cu(111)", "bare Mo(110)", "bare Ru(0001)", "bare W(110)"], "about": "Plane-wave PAW DFT on slabs in the DFT code, with no zero-point terms. A learned potential proposed the structures, r²SCAN+rVV10 converged them, and any other method is a single point on those. This sort of step hasn't been checked against measurements. Where 17 of our saddles' energies from the gas were set against experiments, mostly for small molecules on silicon and metals, r²SCAN+rVV10 was off by 0.38 eV on average (70% of their mean size), and too low in 16. On the same structures the error was 0.30 eV (55%) in rev-vdW-DF2, 0.28 eV (51%) in RPBE. RPBE has no dispersion term, so can put a state that dispersion binds, as it does a large adsorbed molecule, far too high. The methods' agreement is therefore also counted without it."}], "members": [{"member": "bare Co(0001)", "r²SCAN+rVV10": 0.03, "rev-vdW-DF2": 0.0, "RPBE": 0.02}, {"member": "bare Cu(111)", "r²SCAN+rVV10": 0.18, "rev-vdW-DF2": 0.22, "RPBE": 0.24}, {"member": "bare Mo(110)", "r²SCAN+rVV10": 0.01, "rev-vdW-DF2": 0.02, "RPBE": 0.03}, {"member": "bare Ru(0001)", "note": "Its own record says why its value may be off, so it's left out here."}, {"member": "bare W(110)", "r²SCAN+rVV10": 0.02, "rev-vdW-DF2": 0.03, "RPBE": 0.03}], "agreement": {"margin": 0.03, "rev-vdW-DF2 against r²SCAN+rVV10": {"on_each_member's_sign": {"agree": 1, "disagree": 0, "too_close_to_tell": 3}, "on_each_pair's_order": {"agree": 3, "disagree": 0, "too_close_to_tell": 3}, "mean_difference": 0.0075, "mean_absolute_difference_as_percent_of_the_mean_size": 37.5, "mean_absolute_difference_in_changes_between_members_as_percent_of_their_mean_size": 40.4}, "RPBE against r²SCAN+rVV10": {"on_each_member's_sign": {"agree": 1, "disagree": 0, "too_close_to_tell": 3}, "on_each_pair's_order": {"agree": 3, "disagree": 0, "too_close_to_tell": 3}, "mean_difference": 0.02, "mean_absolute_difference_as_percent_of_the_mean_size": 41.7, "mean_absolute_difference_in_changes_between_members_as_percent_of_their_mean_size": 42.3}}}, {"quantity": "the largest rise on the whole way from the reactants to the products, any desorption included, in eV", "methods_and_checks": [{"for": ["bare Co(0001)"], "about": "Plane-wave PAW DFT on slabs in the DFT code, with no zero-point terms. A learned potential proposed the structures, r²SCAN+rVV10 converged them, and any other method is a single point on those. This sort of step hasn't been checked against measurements. Where 17 of our saddles' energies from the gas were set against experiments, mostly for small molecules on silicon and metals, r²SCAN+rVV10 was off by 0.38 eV on average (70% of their mean size), and too low in 16. On the same structures the error was 0.30 eV (55%) in rev-vdW-DF2, 0.28 eV (51%) in RPBE. The methods' agreement is therefore also counted without them."}, {"for": ["bare Cu(111)", "bare Mo(110)", "bare Ru(0001)", "bare W(110)"], "about": "Plane-wave PAW DFT on slabs in the DFT code, with no zero-point terms. A learned potential proposed the structures, r²SCAN+rVV10 converged them, and any other method is a single point on those. This sort of step hasn't been checked against measurements. Where 17 of our saddles' energies from the gas were set against experiments, mostly for small molecules on silicon and metals, r²SCAN+rVV10 was off by 0.38 eV on average (70% of their mean size), and too low in 16. On the same structures the error was 0.30 eV (55%) in rev-vdW-DF2, 0.28 eV (51%) in RPBE. RPBE has no dispersion term, so can put a state that dispersion binds, as it does a large adsorbed molecule, far too high. The methods' agreement is therefore also counted without it."}], "members": [{"member": "bare Co(0001)", "r²SCAN+rVV10": 0.03, "rev-vdW-DF2": 0.0, "RPBE": 0.02}, {"member": "bare Cu(111)", "r²SCAN+rVV10": 0.18, "rev-vdW-DF2": 0.22, "RPBE": 0.24}, {"member": "bare Mo(110)", "r²SCAN+rVV10": 0.01, "rev-vdW-DF2": 0.02, "RPBE": 0.03}, {"member": "bare Ru(0001)", "note": "Its own record says why its value may be off, so it's left out here."}, {"member": "bare W(110)", "r²SCAN+rVV10": 0.02, "rev-vdW-DF2": 0.03, "RPBE": 0.03}], "agreement": {"margin": 0.03, "rev-vdW-DF2 against r²SCAN+rVV10": {"on_each_member's_sign": {"agree": 1, "disagree": 0, "too_close_to_tell": 3}, "on_each_pair's_order": {"agree": 3, "disagree": 0, "too_close_to_tell": 3}, "mean_difference": 0.0075, "mean_absolute_difference_as_percent_of_the_mean_size": 37.5, "mean_absolute_difference_in_changes_between_members_as_percent_of_their_mean_size": 40.4}, "RPBE against r²SCAN+rVV10": {"on_each_member's_sign": {"agree": 1, "disagree": 0, "too_close_to_tell": 3}, "on_each_pair's_order": {"agree": 3, "disagree": 0, "too_close_to_tell": 3}, "mean_difference": 0.02, "mean_absolute_difference_as_percent_of_the_mean_size": 41.7, "mean_absolute_difference_in_changes_between_members_as_percent_of_their_mean_size": 42.3}}}, {"quantity": "the reaction energy, in eV", "methods_and_checks": [{"for": ["bare Co(0001)"], "about": "Plane-wave PAW DFT on slabs in the DFT code, with no zero-point terms. A learned potential proposed the structures, r²SCAN+rVV10 converged them, and any other method is a single point on those. This sort of step hasn't been checked against measurements. Where 17 of our saddles' energies from the gas were set against experiments, mostly for small molecules on silicon and metals, r²SCAN+rVV10 was off by 0.38 eV on average (70% of their mean size), and too low in 16. On the same structures the error was 0.30 eV (55%) in rev-vdW-DF2, 0.28 eV (51%) in RPBE. The methods' agreement is therefore also counted without them."}, {"for": ["bare Cu(111)", "bare Mo(110)", "bare Ru(0001)", "bare W(110)"], "about": "Plane-wave PAW DFT on slabs in the DFT code, with no zero-point terms. A learned potential proposed the structures, r²SCAN+rVV10 converged them, and any other method is a single point on those. This sort of step hasn't been checked against measurements. Where 17 of our saddles' energies from the gas were set against experiments, mostly for small molecules on silicon and metals, r²SCAN+rVV10 was off by 0.38 eV on average (70% of their mean size), and too low in 16. On the same structures the error was 0.30 eV (55%) in rev-vdW-DF2, 0.28 eV (51%) in RPBE. RPBE has no dispersion term, so can put a state that dispersion binds, as it does a large adsorbed molecule, far too high. The methods' agreement is therefore also counted without it."}], "members": [{"member": "bare Co(0001)", "r²SCAN+rVV10": -0.2, "rev-vdW-DF2": -0.2, "RPBE": -0.17}, {"member": "bare Cu(111)", "r²SCAN+rVV10": -0.16, "rev-vdW-DF2": -0.08, "RPBE": -0.04}, {"member": "bare Mo(110)", "r²SCAN+rVV10": -0.44, "rev-vdW-DF2": -0.39, "RPBE": -0.36}, {"member": "bare Ru(0001)", "note": "Its own record says why its value may be off, so it's left out here."}, {"member": "bare W(110)", "r²SCAN+rVV10": -0.44, "rev-vdW-DF2": -0.38, "RPBE": -0.36}], "agreement": {"margin": 0.03, "rev-vdW-DF2 against r²SCAN+rVV10": {"on_each_member's_sign": {"agree": 4, "disagree": 0}, "on_each_pair's_order": {"agree": 5, "disagree": 0, "too_close_to_tell": 1}, "mean_difference": 0.0475, "mean_absolute_difference_as_percent_of_the_mean_size": 15.3, "mean_absolute_difference_in_changes_between_members_as_percent_of_their_mean_size": 23.1}, "RPBE against r²SCAN+rVV10": {"on_each_member's_sign": {"agree": 4, "disagree": 0}, "on_each_pair's_order": {"agree": 5, "disagree": 0, "too_close_to_tell": 1}, "mean_difference": 0.0775, "mean_absolute_difference_as_percent_of_the_mean_size": 25.0, "mean_absolute_difference_in_changes_between_members_as_percent_of_their_mean_size": 25.0}}}]}